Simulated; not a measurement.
{"formula": "MgRuB", "space_group": "Fddd", "property": "orbital make-up of the electronic states", "method": {"name": "r²SCAN, with Löwdin's projections of the states", "program": "our DFT code", "known_error": "In our tests on 61 crystals, our DFT code and VASP agreed within 0.05 eV on a centre and 1 point on a share nine times in ten, but another choice of orbitals often changes a share by 10 to 60% of itself, and typically moves a centre by 0.1 eV, or by 0.3 for an early metal's d and 0.7 for a metal's p."}, "notes": ["Our DFT code projects the states on free atoms' orbitals, made orthogonal by Löwdin's method, and our own script averages over energy, so counts and shares are approximate.", "A shell's centre is the mean energy of the middle 80% of its filled states, over all its element's atoms, and its marks are the means around their 10% and 90% points. Its count includes its share of the bonds, so a formally empty shell has one too.", "Energies are from the Fermi level, and states are counted down to −12 eV, or −17 for B 2p. A shell may have gaps between its marks, so its centre is a mean and needn't be a level. Weight in a distant band can pull a mark far out, and the centre too.", "Densities of states are of both spins, and are converged to about 5%, except beside narrow peaks and in dips. Those at the Fermi level are averaged over about 0.1 eV, so beside a steep edge they take in its tail.", "The rest of the states lies in shells that aren't named, such as most elements' outer s, or in no orbital, as between the atoms. Most metals' empty p shells aren't projected on, so their neighbours' counts and shares take in part of that weight."], "values": {"filled_shells": {"Ru 4d": {"electrons_per_atom": 7.5, "centre_eV": -2.94, "lower_mark_eV": -5.9, "upper_mark_eV": -1.0}, "B 2p": {"electrons_per_atom": 2.7, "centre_eV": -3.94, "lower_mark_eV": -5.8, "upper_mark_eV": -1.6}}, "states_at_the_fermi_level_per_eV_per_atom": 0.22, "mean_states_per_eV_per_atom_in_ranges_from_the_fermi_level": {"−1.5 to 0 eV": 0.52, "−0.3 to 0 eV": 0.25, "0 to 0.3 eV": 0.23, "0 to 1.5 eV": 0.3}, "shares_at_the_fermi_level_percent": {"Ru 4d": 53, "B 2p": 18, "the rest": 29}, "states_at_the_fermi_level_per_eV_per_atom_of_its_element": {"Ru 4d": 0.35, "B 2p": 0.12}}, "structure": {"origin_choice": 2, "cell": {"a": 6.508, "b": 9.332, "c": 10.305}, "sites": [["Mg", "16c", 0, 0, 0], ["Ru", "16g", 0.125, 0.125, 0.4882], ["B", "16f", 0.125, 0.4532, 0.125]], "relaxed_in": "r²SCAN", "starting_structure": "a calculated one, made by putting other elements into a structure from the Materials Project or the Crystallography Open Database and relaxing it with the learned potential PET-OMat"}, "ground_state": {"method": "r²SCAN", "program": "our DFT code", "energy_above_hull_meV_per_atom": 23, "magnetic_order": "none"}, "notes_on_the_results": {"notes": ["Within 1.5 eV of the Fermi level the density of states, per eV and atom and averaged over about 0.1 eV, is highest (1.15) at −1.35 eV. It stays above half of that from −2.12 to −0.93 eV, which reaches beyond those 1.5 eV. Within 1.5 eV of the Fermi level it is lowest (0.20) at +0.10 eV."]}, "run_times": {"this_property": ["Our DFT code, r²SCAN single point with density of states (12 atoms, 8×8×8 k-mesh, 14×14×14 k-mesh for the density of states): 30 s on 16 vCPUs (AMD EPYC)."]}}